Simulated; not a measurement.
{"formula": "Rb2LiNbSe4", "space_group": "Fddd", "property": "effective masses", "method": {"name": "r²SCAN+rVV10 without spin–orbit coupling or phonons, as the bare bands' conductivity masses, averaged over each edge's carriers at 300 K", "program": "The DFT code and BoltzTraP2 26.3.1", "known_error": "In our tests against HSE06 with spin–orbit coupling, r²SCAN's mean masses were 8% off for the electrons of 12 semiconductors and 13% off for the holes of nine, which were mostly too light."}, "notes": ["A carrier's mass is the harmonic mean over directions.", "The distance to the next band is the least at one k-point, among the states within 0.1 eV of the edge.", "Coordinates of k are in the reciprocal axes of the conventional cell.", "The remaining notes are on the crystal's structure and ground state.", "The gap in r²SCAN+rVV10 is typically 20 to 30% too narrow, by our tests."], "structure": {"origin_choice": 2, "cell": {"a": 6.035, "b": 13.638, "c": 24.532}, "sites": [["Rb", "16g", 0.125, 0.125, 0.3026], ["Li", "8a", 0.125, 0.125, 0.125], ["Nb", "8b", 0.125, 0.125, 0.625], ["Se", "32h", 0.1104, 0.273, 0.82]], "relaxed_in": "r²SCAN+rVV10", "starting_structure": "a calculated one from the Alexandria database"}, "values": {"electron_mass_mₑ": 1.5, "electron_masses_by_direction_mₑ": {"along a": 0.85, "along b": 1.8, "along c": 4.1}, "electron_density_of_states_mass_mₑ": 2.1, "effective_density_of_conduction_states_at_300_K_per_cm3": 7.4e+19, "conduction_bottom_at": "Γ", "distance_to_the_next_conduction_band_eV": 0.0, "hole_mass_mₑ": 1.6, "hole_masses_by_direction_mₑ": {"along a": 1.1, "along c": 1.4, "along b": 3.9}, "hole_density_of_states_mass_mₑ": 3.0, "effective_density_of_valence_states_at_300_K_per_cm3": 1.3e+20, "valence_top_at": "near k = (0.52, 0, 0)", "distance_to_the_next_valence_band_eV": 0.0}, "ground_state": {"method": "r²SCAN+rVV10", "program": "dft", "energy_above_hull_meV_per_atom": 23, "magnetic_order": "none"}, "notes_on_the_results": {"notes": ["The remaining notes are on the crystal's structure and ground state.", "The crystal lies 23 meV per atom above another structure of this formula, one built by analogy with a form of Cs₂LiNbSe₄, in space group Fddd too but with its atoms arranged differently."]}, "run_times": {"this_property": ["r²SCAN+rVV10 single point with band energies, 5 runs (16 atoms, 20 k-points): from 7 s (bands at 37 k-points) to 45 s (bands at 203 k-points) on 16 vCPUs, summing to 2.4 min.", "r²SCAN+rVV10 single point with band energies (16 atoms, 20 k-points, bands at 1 k-point): 18 s on 4 vCPUs (Intel Xeon).", "BoltzTraP2, band interpolation and Boltzmann transport (16 atoms, 8 bands, 273 irreducible k-points): 5 s on 4 vCPUs (AMD EPYC).", "Together these used 40 vCPU-minutes."]}}